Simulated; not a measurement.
{"formula": "Ba2AgUO6", "space_group": "C2/m", "property": "Bader charges", "method": {"name": "r²SCAN, with Bader's analysis of the density", "program": "our DFT code", "known_error": "In our tests on over 100 crystals, our DFT code's and VASP's mean charges of an element differed by 0.01 e in the median, and by about 0.3 e at most, in perchlorates, where our DFT code's match a calculation with all the electrons."}, "notes": ["A Bader charge is not an oxidation state: in a salt it's usually smaller, and in an alloy it also counts how the atoms share the space.", "Our own script averages the atoms' charges, and gives any maximum of the density on a bond between two like atoms of a non-metal or metalloid to those atoms.", "The values leave out spin–orbit coupling.", "The remaining notes are on the crystal's structure and ground state.", "r²SCAN can choose the wrong magnetic order, or give one to a crystal that really has none."], "caution": "The crystal's structure or ground state is in some doubt; see the notes after the results.", "values": {"mean_charges_e": {"Ag": 0.98, "Ba": 1.61, "U": 2.89, "O": -1.18}, "mean_basin_volumes_Å3": {"Ag": 15.6, "Ba": 23.8, "U": 13.8, "O": 14.2}}, "structure": {"cell": {"a": 10.867, "b": 5.898, "c": 6.018, "beta": 122.76}, "sites": [["Ag", "2a", 0, 0, 0], ["Ba", "4i", 0.2538, 0, 0.7692], ["U", "2d", 0, 0.5, 0.5], ["O", "4i", 0.2859, 0, 0.3609], ["O", "8j", 0.0425, 0.2536, 0.7879]], "relaxed_in": "r²SCAN", "starting_structure": "a calculated one from the Alexandria database"}, "ground_state": {"method": "r²SCAN", "program": "our DFT code", "energy_above_hull_meV_per_atom": 29, "magnetic_order": "antiferromagnetic"}, "notes_on_the_results": {"notes": ["The remaining notes are on the crystal's structure and ground state.", "Without a U, the gap in r²SCAN of a compound with moments on an open d shell can be several times too narrow."]}, "run_times": {"this_property": ["Our DFT code, r²SCAN single point with Bader charges (20 atoms, 288 k-points, spin-polarised): 2.8 min on 16 vCPUs (Intel Xeon)."]}}